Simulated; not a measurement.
{"formula": "TiCu2P2", "space_group": "P6_3/mmc", "property": "band gap", "method": {"name": "HSE06, without phonons or spin–orbit coupling", "program": "dft", "known_error": "In our tests HSE06 closed several narrow gaps, of up to 0.3 eV, and an optical one of 0.75 eV. A zero can also be false where the real crystal has a lower symmetry."}, "caution": "The crystal's structure or ground state is in some doubt; see the notes after the results.", "structure": {"cell": {"a": 3.72, "c": 11.963}, "sites": [["Ti", "2b", 0, 0, 0.25], ["Cu", "4f", "1/3", "2/3", 0.0698], ["P", "4f", "1/3", "2/3", 0.6294]], "relaxed_in": "r²SCAN", "starting_structure": "a calculated one from the Open Quantum Materials Database"}, "values": {"band_gap_eV": 0.0, "sizes_of_the_largest_moments_within_atomic_spheres_μB": {"Ti": 0.26}}, "ground_state": {"method": "r²SCAN", "program": "dft", "energy_above_hull_meV_per_atom": 67, "band_gap_eV": 0.0, "magnetic_order": "antiferromagnetic", "kind_of_order_is_decided_in_this_method": false}, "notes_on_the_results": {"notes": ["The remaining notes are on the crystal's structure and ground state.", "The crystal lies 67 meV per atom above another structure of this formula, one built by analogy with a form of HfCu₂P₂, in space group P-3m1.", "The magnetic order is undecided, since the lowest states are too close to rank with confidence. DFT often gives a metal weak moments that the real one lacks, so this one's may not be real."]}, "run_times": {"this_property": ["HSE06 single point with band energies (20 atoms, 98 k-points, bands at 8 k-points, spin-polarised): 2.2 min on 32 vCPUs (Intel Xeon)."]}}